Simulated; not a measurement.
{"material": "amorphous As₃₂Si₂₅Te₄₃", "nominal_atomic_percent": {"As": 32.0, "Si": 25.0, "Te": 43.0}, "how_its_cells_were_made": "A learned potential (a NEP) cooled 6 melts of about 100 atoms (starting temperature 1200 K) at 0.7 K/ps, under 0.3 GPa, and another, PET-MAD, annealed them. VASP, in r²SCAN+rVV10 without spin, then relaxed each glass's atoms and volume at 0 K. The melts were cooled under a load, which was chosen to bring six trial glasses near their measured densities. So fast a quench leaves more disorder than a real glass has, and the composition may really crystallise or unmix.", "cell": "Number 2 of 6. One cell's values scatter about the glass's.", "atoms_in_the_cell": {"As": 32, "Si": 25, "Te": 43}, "structure": {"method": "A learned potential's quench, last relaxed in r²SCAN+rVV10 by our DFT code.", "cubic_cell_side_angstrom": 14.566, "positions_angstrom": {"As": [[9.85, 4.9, 10.24], [11.83, 12.18, 11.66], [7.56, 7.48, 4.9], [0.81, 4.17, 5.73], [13.21, 3.2, 2.18], [12.62, 6.56, 7.05], [7.98, 3.26, 10.36], [1.35, 14.03, 1.85], [0.22, 6.91, 3.2], [13.73, 10.93, 11.43], [6.73, 3.48, 13.41], [9.66, 5.52, 1.57], [5.96, 0.91, 5.73], [1.47, 0.84, 8.14], [3.71, 13.01, 8.1], [3.18, 3.28, 5.53], [12.86, 1.24, 3.76], [2.59, 4.52, 9.34], [11.33, 5.17, 14.28], [4.87, 11.23, 9.43], [7.68, 5.81, 13.52], [6.41, 5.09, 9.76], [4.75, 12.2, 4.27], [2.57, 11.02, 7.06], [4.29, 3.63, 12.79], [12.62, 8.4, 12.44], [13.91, 1.9, 7.47], [5.32, 6.45, 4.3], [7.82, 12.94, 3.29], [8.2, 0.55, 6.76], [8.95, 2.24, 3.79], [13.61, 3.69, 9.19]], "Si": [[5.37, 13.23, 6.33], [5.46, 9.96, 4.53], [14.32, 2.73, 11.28], [8.82, 3.25, 1.64], [7.11, 0.68, 3.64], [6.26, 6.38, 11.74], [10.29, 8.14, 11.89], [3.01, 2.66, 7.86], [8.07, 2.62, 8.02], [13.63, 13.86, 2.52], [10.61, 0.66, 3.19], [10.28, 14.55, 0.98], [0.37, 4.49, 3.35], [9.85, 5.82, 12.46], [12.46, 7.27, 14.53], [4.57, 3.74, 10.4], [11.32, 3.22, 9.44], [2.48, 12.17, 4.97], [4.73, 4.97, 6.16], [11.35, 1.0, 10.09], [14.17, 9.7, 9.41], [12.44, 7.33, 3.45], [12.66, 7.93, 9.01], [6.52, 3.45, 1.22], [6.83, 10.11, 12.46]], "Te": [[10.07, 11.94, 9.78], [7.18, 4.36, 6.32], [0.67, 6.67, 6.66], [12.25, 13.08, 0.51], [5.12, 1.67, 9.02], [0.79, 1.81, 0.6], [5.35, 1.35, 1.94], [0.42, 4.34, 13.03], [1.89, 0.01, 4.95], [9.15, 14.48, 10.63], [10.24, 8.62, 9.35], [5.41, 5.71, 1.79], [0.81, 13.19, 13.88], [0.01, 11.29, 7.5], [10.18, 13.12, 4.48], [0.33, 7.23, 0.6], [6.45, 9.07, 6.72], [1.7, 8.51, 10.21], [6.66, 8.53, 10.52], [2.32, 3.74, 1.94], [5.04, 9.48, 14.16], [13.25, 6.33, 10.9], [3.87, 6.47, 7.96], [3.51, 8.37, 4.01], [12.7, 1.03, 12.19], [10.42, 3.29, 7.1], [7.43, 9.33, 3.06], [10.06, 2.13, 14.28], [9.24, 9.97, 13.32], [7.56, 12.58, 7.37], [11.38, 8.77, 1.7], [3.47, 13.55, 13.22], [4.59, 11.97, 0.63], [13.31, 11.79, 3.98], [2.8, 10.91, 11.04], [1.26, 10.81, 3.22], [6.36, 12.35, 11.35], [11.77, 8.55, 5.53], [1.85, 1.45, 10.76], [3.92, 6.21, 12.72], [12.45, 14.37, 8.21], [8.2, 13.18, 0.7], [11.3, 5.0, 3.6]]}}, "density": {"method": "The volume that VASP's r²SCAN+rVV10 gave after the learned potential's quench.", "known_error": "It was about 4% under the measured density in 32 chalcogenide glasses and films.", "g_per_cm3": 4.61}, "thermal_conductivity": {"method": "Calculated by the harmonic theory of Allen and Feldman, in r²SCAN+rVV10 without spin, by our plane-wave PAW DFT code. That relaxed the cell's atoms again at its volume, to 0.003 eV/Å, and found its force constants by perturbation theory, at 300 eV and Γ. They were interpolated to 4×4×4 wavevectors, with the long-ranged forces of the Born charges. A mode's diffusivity sums its couplings to the others by the heat flux, and we gave that sum's delta function a Gaussian's standard deviation of 0.41 meV, which is four spacings of the lower half of the modes. The modes have Bose–Einstein statistics, and the structure is frozen at every temperature. Anharmonicity, the long free paths of sound waves, any electrons' heat and a film's interfaces are left out.", "known_error": "It usually reads low, and it failed its check on changes. For about 35 chalcogenide glasses and films at room temperature, it gave a median of about 0.75 of the measured value, and 0.6 to 1.15 for eight in ten. Most bulk selenides read about 0.7, as did Ge₂Sb₂Te₅, the best-measured film, while one laboratory's films and two Te-rich glasses mostly read high. It followed the changes among bulk Ge–Ga–Se glasses, but among like tellurides it did worse than assuming none. Other temperatures are unchecked, and many such glasses soften or crystallise below 600 K.", "at_300_k_w_per_m_k": 0.13, "along_x_y_and_z_at_300_k_w_per_m_k": [0.141, 0.114, 0.133], "by_temperature_w_per_m_k": {"100 K": 0.118, "150 K": 0.124, "200 K": 0.127, "250 K": 0.129, "300 K": 0.13, "400 K": 0.131, "500 K": 0.131, "600 K": 0.131}}, "dielectric_response": {"method": "Perturbation theory in r²SCAN+rVV10 by our DFT code, on one shifted k-point, with the ions' part from the harmonic modes at Γ. One soft mode can dominate that part in a cell.", "known_error": "These weren't checked against measurements, and defect levels in a quenched cell's gap can inflate them. In 99 chalcogenide cells the electronic constant was a median 6% above that of a method in VASP, and the static one 9%. In this cell, the program warned that the k-points may be too few for this response.", "electronic_dielectric_constant": 12.2, "static_dielectric_constant": 17.0, "mean_born_charges_e": {"As": -0.03, "Si": 1.59, "Te": -0.9}}, "run_times": ["r²SCAN+rVV10 relaxation, perturbation theory with a field and Allen–Feldman sums in our DFT code (100 atoms): 1,023 s on 16 vCPUs (AMD EPYC)."]}